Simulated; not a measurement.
{"formula": "TaNi2Pd", "space_group": "I4/mmm", "property": "orbital make-up of the electronic states", "method": {"name": "r²SCAN, with Löwdin's projections of the states", "program": "our DFT code", "known_error": "In our tests on 61 crystals, our DFT code and VASP agreed within 0.05 eV on a centre and 1 point on a share nine times in ten, but another choice of orbitals often changes a share by 10 to 60% of itself, and typically moves a centre by 0.1 eV, or by 0.3 for an early metal's d and 0.7 for a metal's p."}, "notes": ["Our DFT code projects the states on free atoms' orbitals, made orthogonal by Löwdin's method, and our own script averages over energy, so counts and shares are approximate.", "A shell's centre is the mean energy of the middle 80% of its filled states, over all its element's atoms, and its marks are the means around their 10% and 90% points. Its count includes its share of the bonds, so a formally empty shell has one too.", "Energies are from the Fermi level, and states are counted down to −12 eV, or −17 for Ta 5d. A shell may have gaps between its marks, so its centre is a mean and needn't be a level. Weight in a distant band can pull a mark far out, and the centre too.", "Densities of states are of both spins, and are converged to about 5%, except beside narrow peaks and in dips. Those at the Fermi level are averaged over about 0.1 eV, so beside a steep edge they take in its tail.", "The rest of the states lies in shells that aren't named, such as most elements' outer s, or in no orbital, as between the atoms. Most metals' empty p shells aren't projected on, so their neighbours' counts and shares take in part of that weight.", "These states are calculated without spin–orbit coupling, which would split Ta 5d."], "values": {"filled_shells": {"Ta 5d": {"electrons_per_atom": 4.0, "centre_eV": -3.37, "lower_mark_eV": -5.8, "upper_mark_eV": -1.0}, "Ni 3d": {"electrons_per_atom": 8.8, "centre_eV": -2.11, "lower_mark_eV": -3.9, "upper_mark_eV": -1.0}, "Pd 4d": {"electrons_per_atom": 9.2, "centre_eV": -4.27, "lower_mark_eV": -5.8, "upper_mark_eV": -1.6}}, "states_at_the_fermi_level_per_eV_per_atom": 0.35, "mean_states_per_eV_per_atom_in_ranges_from_the_fermi_level": {"−1.5 to 0 eV": 1.09, "−0.3 to 0 eV": 0.37, "0 to 0.3 eV": 0.34, "0 to 1.5 eV": 0.59}, "shares_at_the_fermi_level_percent": {"Ta 5d": 35, "Ni 3d": 31, "Pd 4d": 11, "the rest": 23}, "states_at_the_fermi_level_per_eV_per_atom_of_its_element": {"Ta 5d": 0.5, "Ni 3d": 0.22, "Pd 4d": 0.16}}, "structure": {"cell": {"a": 3.761, "c": 7.425}, "sites": [["Ta", "2a", 0, 0, 0], ["Ni", "4d", 0, 0.5, 0.25], ["Pd", "2b", 0, 0, 0.5]], "relaxed_in": "r²SCAN", "starting_structure": "a calculated one from the Open Quantum Materials Database"}, "ground_state": {"method": "r²SCAN", "program": "our DFT code", "energy_above_hull_meV_per_atom": 65, "magnetic_order": "none"}, "notes_on_the_results": {"notes": ["Within 1.5 eV of the Fermi level the density of states, per eV and atom and averaged over about 0.1 eV, is highest (2.16) at the lower end of that range. Within 1.5 eV of the Fermi level it is lowest (0.33) at +0.25 eV."]}, "run_times": {"this_property": ["Our DFT code, r²SCAN single point with density of states (4 atoms, 11×11×11 k-mesh, 20×20×20 k-mesh for the density of states): 23 s on 4 vCPUs (AMD EPYC)."]}}